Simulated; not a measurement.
{"formula": "UO2Br", "space_group": "Cmcm", "property": "dielectric response", "method": {"name": "r²SCAN+rVV10 finite displacements for the vibrations and the Born charges, by forces and Berry phases, and HSE06 perturbation theory for the electronic permittivity, at 0 K, in its magnetic order and averaged over that order's domains", "program": "dft", "known_error": "In our tests of this method on magnetic insulators in which HSE06 gave a value, most of them with a U, the electronic permittivity was typically 5% from the measured one (12 crystals, whose mean errors reached 10%), and the static one typically 7% (15, many measured at room temperature, whose mean errors reached 21%), but no tested crystal was made of layers or chains."}, "notes": ["Perturbation theory here doesn't take r²SCAN with spin, so the electronic permittivity is HSE06's, on the same structure.", "The indices and the reflectance, at normal incidence, hold well below the gap and above the vibrations, and the polarisability is by Clausius and Mossotti's relation. A single permittivity is a mean over directions, and the single index and the reflectance follow from the mean electronic permittivity. The principal indices are listed lowest first, and the birefringence is their spread.", "Tensors have x along a and y in the plane of a and b, and a Born tensor is that of the atom at its site's listed position, with a row for each direction of the field. An element's sites are numbered in the structure's order.", "The listed frequencies are harmonic, at Γ and transverse, with each degenerate set given once. Stability away from Γ wasn't calculated.", "The values leave out spin–orbit coupling.", "The remaining notes are on the crystal's structure and ground state.", "A partly filled 5f shell has several states in r²SCAN, and a calculation can end in one that is up to 0.1 eV per atom above the lowest, with another gap and another ranking of the magnetic orders.", "The ground state's moments on uranium are the spins alone, without the orbital moments that spin–orbit coupling brings. The real moments on uranium, and their order, may be quite different, or they may vanish.", "r²SCAN puts the filled 5f levels of uranium too high and the empty ones too low, so the real gap may be much wider than r²SCAN's, as it was by 1.5 to 2 eV in our tests of three dioxides.", "With spin–orbit coupling a gap in r²SCAN+rVV10 is usually too narrow, so it needn't be nearer the real one than the gap without.", "r²SCAN+rVV10 can choose the wrong magnetic order, or give one to a crystal that really has none."], "caution": "Some of these results are doubtful; see the notes after them.", "structure": {"cell": {"a": 4.114, "b": 20.158, "c": 4.001}, "sites": [["U", "4c", 0, 0.078, 0.25], ["O", "4c", 0, 0.5778, 0.25], ["O", "4c", 0, 0.9641, 0.25], ["Br", "4c", 0, 0.8143, 0.25]], "relaxed_in": "r²SCAN+rVV10", "starting_structure": "a measured one from the Crystallography Open Database"}, "values": {"static_permittivity": 14.4, "electronic_permittivity": 4.62, "ionic_permittivity": 9.74, "refractive_index": 2.15, "principal_refractive_indices": [2.098, 2.103, 2.246], "birefringence": 0.148, "reflectance_below_the_gap": 0.133, "electronic_polarisability_Å3_per_formula_unit": 10.8, "static_permittivity_tensor": [[15.9, 0, 0], [0, 9.16, 0], [0, 0, 18.1]], "electronic_permittivity_tensor": [[4.42, 0, 0], [0, 4.4, 0], [0, 0, 5.04]], "born_charges_e": [{"site": "U", "mean": 6.91, "tensor": [[8.02, 0, 0], [0, 5.27, 0], [0, 0, 7.44]]}, {"site": "O1", "mean": -2.7, "tensor": [[-7.01, 0, 0], [0, -0.38, 0], [0, 0, -0.71]]}, {"site": "O2", "mean": -2.97, "tensor": [[-0.72, 0, 0], [0, -3.35, 0], [0, 0, -4.84]]}, {"site": "Br", "mean": -1.24, "tensor": [[-0.29, 0, 0], [0, -1.54, 0], [0, 0, -1.89]]}], "infrared_active_frequencies_cm-1": [56, 91, 143, 217, 224, 264, 382, 452, 492], "permittivity_that_each_adds": [0.05, 1.75, 0.89, 0.09, 0.43, 0.76, 2.15, 3.01, 0.61], "other_optical_frequencies_cm-1": [43, 64, 71, 107, 113, 164, 174, 226, 244, 449, 477, 599], "highest_polar_longitudinal_frequency_cm-1": 805}, "ground_state": {"method": "r²SCAN+rVV10", "program": "dft", "energy_above_hull_meV_per_atom": 0, "magnetic_order": "antiferromagnetic"}, "notes_on_the_results": {"notes": ["Light that passes straight through the layers has indices of 2.103 and 2.246, which differ by 0.143.", "For a field straight across the layers the static permittivity is 9.16. Of the 9.74 that the ions add to the mean permittivity, 3.01 comes from the vibration at 452 cm⁻¹ (kinetic energy 96% O), 2.15 from that at 382 cm⁻¹ (95% O) and 1.75 from that at 91 cm⁻¹ (77% Br and 21% U). The polar vibrations' mean frequency, weighted by what each adds and taken over inverse squares, is 177 cm⁻¹. That leaves out those under 91 cm⁻¹, which together add only 0.05.", "The lowest optical vibration's kinetic energy is 58% U and 36% Br, and the highest one's 100% O.", "Where the gap without exact exchange is narrow or closed, as it is here, HSE06's electronic permittivity can be far off.", "The structure's symmetry forbids piezoelectricity.", "For comparison, the crystal was relaxed again and calculated wholly in PBEsol, with a U of 4 eV on uranium, without dispersion forces. Its volume there is 3.3% larger. Its gap on the k-mesh is then 1.96 eV. That gives a mean electronic permittivity of 5.07 and no firm static one, with the lowest vibration at 141i cm⁻¹. That relaxation, and any run in PBEsol with phonons or Berry phases, count in this record's times, but not in its values.", "The remaining notes are on the crystal's structure and ground state.", "In its magnetic order, a distortion shifts atoms by up to 0.06 Å, which is averaged out in the structure that is given."]}, "run_times": {"this_property": ["r²SCAN+rVV10 finite-difference Γ-point phonons with their ground state (16 atoms, 90 k-points, spin-polarised): 36 min on 16 vCPUs (AMD EPYC).", "r²SCAN+rVV10 single point with Berry-phase polarisation, 25 runs (16 atoms, 196 k-points, spin-polarised): 97 s to 27 min each on 16 vCPUs, summing to 5.1 h.", "HSE06 single point (16 atoms, 32 k-points, spin-polarised): 7.0 min on 16 vCPUs (AMD EPYC).", "HSE06 DFPT permittivity and Born charges with their ground state (16 atoms, 32 k-points, spin-polarised): 38 min on 32 vCPUs (Intel Xeon).", "PBEsol+U single point, 4 runs (16 atoms, spin-polarised): from 24 s (18 k-points, light settings) to 97 s (32 k-points) on 4 vCPUs (AMD EPYC), summing to 3.6 min.", "PBEsol+U search for the lowest filling of the orbitals, 2 runs (16 atoms, 8 k-points, spin-polarised, light settings): 33 to 43 s each on 4 vCPUs (AMD EPYC).", "PBEsol+U relaxation, 2 runs (16 atoms, spin-polarised): 2.5 min (120 k-points, 2 steps) and 6.5 min (32 k-points, 24 steps) on 16 vCPUs (AMD EPYC).", "PBEsol+U single point with band energies, 3 runs (16 atoms, 120 k-points, spin-polarised): from 41 s (bands at 30 k-points) to 57 s (bands at 135 k-points) on 16 vCPUs (AMD EPYC), summing to 2.3 min.", "PBEsol+U DFPT Γ-point phonons, permittivity and Born charges with their ground state (16 atoms, 50 k-points, 256-point k-mesh for the field's response in a reduced basis, spin-polarised): 19 min on 32 vCPUs (Intel Xeon).", "Together these used 127 vCPU-hours."]}}